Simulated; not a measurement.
{"material": "amorphous SiO₂/largely crystalline HfO₂ with an oxide layer of 75% La and 25% Li", "family": "dipole layers between amorphous silica and largely crystalline hafnia", "design": {"dopant": "La", "codopant": "Li", "share": 25}, "added_cations_1e14_per_cm2": {"La": 5.44, "Li": 1.81}, "method": "Learned potentials made this structure. NEP89 quenched the two films, and PET-MAD relaxed them, and then, with every mass set to 25 u, melted the middle of the stack at 5000 K, held it at 3200 K for 4.5 ps, cooled it to 1400 K in 9 ps and then to 100 K, and relaxed it. r²SCAN at 500 eV (PAW, Γ point, dipole correction) then relaxed it for up to 12 steps, towards 0.12 eV/Å. Atoms tagged 0 stayed where the potentials put them, and those tagged 2 moved as one body. The undoped stacks' and crystalline oxides' values were calculated beforehand in the DFT code, with the same PAW files. A threshold shift is the vacuum step of a blank, which is the same stack with a layer of HfO₂, less this stack's.", "check_against_measurements": "This method missed its check: for six elements, differences between mean shifts were 0.32 V off, where 0.25 was allowed and predicting no change gives 0.44. That supports a large change's direction, and not its size. The other quantities are unchecked. No measured shift was compared for Li.", "limits": "There is no silicon channel, gate metal or fixed charge, and the layer was put at the interface by hand. The potentials have no explicit long-range electrostatics. PET-MAD's energies favour large dipoles more than r²SCAN's do, so it probably exaggerates differences between layers. The slab's free faces can set its gap. The melt's height is fixed by an assumed volume for each oxide, which the added thickness mostly repeats.", "note": "This is one small glass. Its step scatters from glass to glass by 0.6 to 1.2 V, depending on the layer, so only the mean of many is a prediction. A state's shares are as the DFT code divides it among the atoms, and another division would give other shares.", "zero_of_the_shifts": "The blank only adds HfO₂ to HfO₂, which should shift nothing, yet its vacuum step lies 0.26 ± 0.05 V from that of the stack with no layer, for an unknown cause. So the zero of these shifts is unsure by about that much, and those from the blank were mostly more negative than the measured ones.", "threshold_shift_of_all_cells_V": {"mean": -0.738, "standard_error": 0.068, "cells": 127, "mean_from_the_stack_with_no_layer": -0.471}, "r2SCAN": {"vacuum_step_hafnia_less_silica_eV": -0.745, "slab_gap_eV": 4.218, "highest_filled_state_shares": {"O": 0.94, "Si": 0.0, "Hf": 0.05, "Li": 0.0, "La": 0.0}, "lowest_empty_state_shares": {"O": 0.4, "Si": 0.0, "Hf": 0.58, "Li": 0.0, "La": 0.02}, "threshold_shift_V": -0.4, "largest_force_left_eV_per_angstrom": 0.08, "dopants": {"La": {"effective_coordination_number": 5.46, "oxygen_bond_angstrom": 2.428, "share_of_its_oxygens_on_Si": 0.58, "share_of_its_oxygens_on_Hf": 0.55}, "Li": {"effective_coordination_number": 3.02, "oxygen_bond_angstrom": 1.973, "share_of_its_oxygens_on_Si": 1.0, "share_of_its_oxygens_on_Hf": 0.0}}, "Si_O_Si_bridges": 40, "oxygens_on_one_Si": 16, "O_O_bonds": 0}, "structure_from_the_learned_potentials": {"cell_angstrom": [10.5, 10.5, 29.0], "elements": "O O O O O O O O O Si O O Si Si O Si Si Si O O O O O O O Si O O O O O Si O O O O O O O O O O Si Si Si O Si O O O Si O O O Si Si O O Si Si Si O Si O Si Si O O Si O Si Si O Hf O O Hf Hf Hf O O Hf Hf O O O O Hf O O O O Hf Hf Hf Hf Hf O O O O Hf Hf O O O Hf O Hf O O O Hf Hf O O Hf O O Hf O Hf O O O Hf Hf O O O O O O Hf O O O O O O O O O O O O O O Li Li O O La La La O O La La La O O", "tags": "011011101101010001010010001001110010000111001101111111010001000001001111211122121221111211221111112221122222122211212222221212211111221222121111111111111111111111", "positions_angstrom": [[2.528, 2.356, 7.826], [5.973, 6.774, 12.975], [6.934, 0.737, 15.039], [9.384, 2.866, 5.553], [4.326, 2.304, 10.649], [0.343, 6.829, 12.467], [0.917, 9.176, 13.336], [5.701, 1.542, 8.211], [3.995, 6.888, 15.362], [2.444, 8.65, 9.532], [9.777, 0.232, 5.823], [2.174, 8.163, 11.086], [1.121, 2.605, 8.6], [0.619, 0.252, 13.92], [4.651, 5.591, 5.283], [5.046, 5.304, 8.438], [5.757, 1.38, 6.598], [10.307, 9.923, 9.626], [10.267, 6.33, 7.639], [9.73, 0.421, 14.706], [6.161, 8.542, 7.941], [0.676, 4.146, 8.443], [5.068, 9.406, 14.974], [8.3, 8.687, 6.271], [2.06, 7.514, 8.424], [2.782, 2.344, 6.207], [5.024, 8.369, 17.456], [6.246, 7.569, 5.498], [6.214, 5.723, 7.406], [9.689, 0.752, 10.297], [1.423, 9.909, 9.281], [0.785, 8.317, 11.922], [2.756, 3.814, 5.52], [6.211, 10.37, 6.124], [6.884, 2.102, 10.555], [10.495, 1.789, 7.759], [9.468, 9.701, 8.277], [2.093, 6.323, 6.114], [4.251, 1.66, 5.985], [4.018, 9.018, 9.42], [1.283, 2.212, 10.145], [6.311, 8.351, 10.689], [6.706, 8.83, 6.444], [8.045, 3.649, 6.14], [4.361, 8.326, 15.981], [5.583, 3.864, 12.577], [3.29, 5.213, 6.102], [8.332, 7.539, 12.29], [0.629, 1.082, 12.475], [4.913, 6.587, 9.407], [4.372, 2.77, 12.274], [5.654, 4.039, 9.28], [6.715, 9.459, 12.994], [10.197, 8.824, 10.832], [1.117, 7.121, 7.153], [6.653, 9.718, 14.629], [1.428, 1.684, 5.559], [7.371, 4.934, 5.311], [9.78, 4.975, 8.405], [0.059, 1.807, 11.147], [6.162, 5.963, 5.8], [6.855, 2.518, 6.163], [9.676, 9.382, 6.707], [8.59, 4.231, 7.58], [10.389, 1.69, 6.127], [5.409, 8.148, 9.344], [3.717, 4.89, 7.632], [0.492, 8.458, 6.461], [6.743, 7.96, 12.253], [9.207, 5.261, 9.866], [5.604, 2.394, 9.621], [9.306, 6.598, 13.173], [3.532, 9.065, 23.717], [1.615, 1.68, 19.542], [1.841, 5.55, 17.839], [7.05, 5.948, 16.336], [1.783, 2.665, 23.286], [1.784, 7.914, 23.284], [0.173, 4.114, 17.164], [7.035, 6.624, 23.653], [3.569, 2.683, 19.425], [3.532, 5.25, 22.186], [5.283, 7.913, 23.285], [0.197, 7.938, 19.58], [0.94, 5.011, 15.47], [7.51, 8.69, 15.476], [10.014, 2.932, 15.6], [0.037, 10.5, 22.185], [0.092, 5.409, 20.086], [10.474, 2.661, 19.852], [0.031, 3.815, 23.71], [5.282, 9.38, 21.897], [8.528, 1.664, 16.061], [5.33, 1.446, 19.55], [3.39, 4.116, 18.003], [10.182, 9.478, 18.371], [7.265, 4.308, 17.736], [5.271, 4.884, 18.002], [0.034, 6.626, 23.653], [3.534, 1.375, 23.659], [1.784, 4.129, 21.895], [8.498, 7.338, 16.461], [3.388, 9.704, 18.259], [8.785, 9.384, 21.893], [1.785, 1.402, 21.705], [8.786, 6.655, 21.698], [8.783, 2.663, 23.279], [0.034, 9.067, 23.71], [8.719, 1.686, 19.528], [7.03, 3.813, 23.706], [5.28, 1.401, 21.699], [7.034, 1.374, 23.65], [9.045, 6.596, 19.598], [1.776, 6.574, 19.617], [5.283, 6.652, 21.701], [8.369, 8.121, 18.39], [5.281, 2.664, 23.28], [8.782, 4.132, 21.891], [8.789, 1.404, 21.697], [0.033, 5.249, 22.184], [1.786, 6.651, 21.701], [7.033, 10.497, 22.184], [1.534, 0.039, 18.19], [3.533, 3.816, 23.712], [10.464, 8.255, 16.775], [7.032, 5.249, 22.184], [3.533, 10.498, 22.19], [10.314, 0.174, 20.05], [8.896, 0.5, 17.749], [3.875, 3.562, 16.094], [3.45, 5.422, 19.987], [3.122, 8.015, 19.267], [1.786, 9.378, 21.893], [8.784, 7.916, 23.281], [7.009, 0.34, 20.06], [3.533, 6.624, 23.656], [0.034, 1.374, 23.656], [5.281, 4.13, 21.89], [2.913, 9.066, 16.275], [7.034, 9.065, 23.71], [8.95, 3.022, 17.84], [7.037, 3.169, 16.107], [7.286, 5.59, 19.815], [6.83, 2.769, 19.162], [9.2, 5.598, 17.717], [4.719, 0.684, 17.748], [1.63, 2.891, 17.787], [4.768, 1.436, 13.118], [6.244, 0.727, 12.085], [10.394, 5.024, 11.228], [9.532, 6.989, 14.706], [3.584, 0.169, 20.063], [5.302, 6.862, 19.295], [1.438, 7.235, 15.408], [4.094, 1.366, 15.355], [2.992, 3.415, 12.836], [9.868, 3.144, 11.654], [5.477, 5.099, 14.744], [7.568, 4.218, 11.291], [0.92, 3.398, 13.829], [9.034, 5.052, 12.972], [1.843, 0.992, 14.664]]}, "structure_after_r2SCAN": {"cell_angstrom": [10.5, 10.5, 29.0], "elements": "O O O O O O O O O Si O O Si Si O Si Si Si O O O O O O O Si O O O O O Si O O O O O O O O O O Si Si Si O Si O O O Si O O O Si Si O O Si Si Si O Si O Si Si O O Si O Si Si O Hf O O Hf Hf Hf O O Hf Hf O O O O Hf O O O O Hf Hf Hf Hf Hf O O O O Hf Hf O O O Hf O Hf O O O Hf Hf O O Hf O O Hf O Hf O O O Hf Hf O O O O O O Hf O O O O O O O O O O O O O O Li Li O O La La La O O La La La O O", "tags": "011011101101010001010010001001110010000111001101111111010001000001001111211122121221111211221111112221122222122211212222221212211111221222121111111111111111111111", "positions_angstrom": [[2.528, 2.356, 7.826], [5.984, 6.798, 12.903], [6.819, 0.822, 14.817], [9.384, 2.866, 5.553], [4.25, 2.358, 10.526], [0.335, 6.822, 12.378], [0.859, 9.164, 13.306], [5.701, 1.542, 8.211], [3.878, 6.94, 15.131], [2.432, 8.677, 9.508], [9.777, 0.232, 5.823], [2.172, 8.204, 11.065], [1.121, 2.605, 8.6], [0.512, 0.245, 13.838], [4.651, 5.591, 5.283], [5.046, 5.304, 8.438], [5.757, 1.38, 6.598], [10.303, 9.946, 9.608], [10.267, 6.33, 7.639], [9.6, 0.436, 14.566], [6.161, 8.542, 7.941], [0.676, 4.146, 8.443], [5.011, 9.426, 14.713], [8.3, 8.687, 6.271], [2.06, 7.514, 8.424], [2.782, 2.344, 6.207], [4.912, 8.412, 17.203], [6.246, 7.569, 5.498], [6.214, 5.723, 7.406], [9.629, 0.781, 10.208], [1.415, 9.936, 9.248], [0.773, 8.327, 11.881], [2.756, 3.814, 5.52], [6.211, 10.37, 6.124], [6.829, 2.09, 10.554], [10.495, 1.789, 7.759], [9.468, 9.701, 8.277], [2.093, 6.323, 6.114], [4.251, 1.66, 5.985], [3.999, 9.051, 9.367], [1.27, 2.196, 10.134], [6.296, 8.351, 10.61], [6.706, 8.83, 6.444], [8.045, 3.649, 6.14], [4.263, 8.384, 15.723], [5.527, 3.861, 12.478], [3.29, 5.213, 6.102], [8.322, 7.509, 12.116], [0.554, 1.009, 12.371], [4.855, 6.598, 9.375], [4.325, 2.768, 12.154], [5.68, 4.049, 9.256], [6.758, 9.488, 12.831], [10.189, 8.862, 10.812], [1.117, 7.121, 7.153], [6.596, 9.785, 14.441], [1.428, 1.684, 5.559], [7.371, 4.934, 5.311], [9.78, 4.975, 8.405], [0.009, 1.793, 11.083], [6.162, 5.963, 5.8], [6.855, 2.518, 6.163], [9.676, 9.382, 6.707], [8.59, 4.231, 7.58], [10.389, 1.69, 6.127], [5.369, 8.154, 9.308], [3.717, 4.89, 7.632], [0.492, 8.458, 6.461], [6.748, 7.967, 12.15], [9.201, 5.275, 9.854], [5.582, 2.407, 9.592], [9.28, 6.594, 13.035], [3.413, 9.053, 23.444], [1.483, 1.687, 19.29], [1.721, 5.602, 17.567], [6.908, 6.049, 16.201], [1.664, 2.652, 23.014], [1.664, 7.901, 23.012], [0.038, 4.164, 16.949], [6.916, 6.612, 23.381], [3.456, 2.684, 19.174], [3.413, 5.237, 21.914], [5.164, 7.9, 23.013], [0.091, 7.962, 19.335], [0.831, 5.016, 15.253], [7.456, 8.81, 15.334], [9.886, 2.964, 15.419], [-0.083, 10.487, 21.913], [-0.022, 5.419, 19.81], [10.349, 2.667, 19.624], [-0.088, 3.803, 23.438], [5.162, 9.367, 21.625], [8.4, 1.722, 15.86], [5.214, 1.456, 19.292], [3.246, 4.127, 17.777], [10.053, 9.517, 18.136], [7.15, 4.365, 17.535], [5.13, 4.891, 17.72], [-0.085, 6.613, 23.38], [3.415, 1.363, 23.387], [1.664, 4.116, 21.622], [8.388, 7.399, 16.266], [3.27, 9.724, 18.006], [8.666, 9.371, 21.621], [1.666, 1.39, 21.432], [8.667, 6.642, 21.426], [8.664, 2.65, 23.007], [-0.085, 9.054, 23.438], [8.584, 1.718, 19.289], [6.911, 3.801, 23.434], [5.16, 1.388, 21.426], [6.915, 1.361, 23.378], [8.945, 6.631, 19.349], [1.657, 6.603, 19.356], [5.164, 6.639, 21.429], [8.257, 8.178, 18.19], [5.162, 2.651, 23.008], [8.663, 4.12, 21.619], [8.669, 1.391, 21.425], [-0.087, 5.236, 21.912], [1.666, 6.638, 21.429], [6.914, 10.485, 21.912], [1.423, 0.057, 17.941], [3.414, 3.804, 23.44], [10.374, 8.302, 16.569], [6.913, 5.236, 21.912], [3.414, 10.486, 21.918], [10.209, 0.195, 19.802], [8.777, 0.552, 17.523], [3.724, 3.562, 15.869], [3.319, 5.418, 19.705], [3.006, 8.024, 18.993], [1.667, 9.365, 21.62], [8.665, 7.903, 23.009], [6.896, 0.356, 19.799], [3.414, 6.611, 23.384], [-0.086, 1.362, 23.384], [5.161, 4.118, 21.618], [2.833, 9.159, 15.997], [6.914, 9.052, 23.438], [8.812, 3.082, 17.638], [6.926, 3.271, 15.865], [7.176, 5.598, 19.524], [6.691, 2.794, 18.927], [9.109, 5.661, 17.47], [4.615, 0.699, 17.488], [1.485, 2.934, 17.575], [4.718, 1.4, 12.929], [6.256, 0.736, 11.959], [10.384, 4.998, 11.198], [9.435, 7.027, 14.554], [3.481, 0.164, 19.803], [5.182, 6.856, 19.003], [1.358, 7.223, 15.259], [3.991, 1.354, 15.149], [2.958, 3.405, 12.735], [9.824, 3.126, 11.588], [5.354, 5.094, 14.634], [7.541, 4.223, 11.258], [0.881, 3.363, 13.702], [9.018, 5.044, 12.881], [1.712, 1.034, 14.565]]}, "run_times": ["melt and quench of 2 cells with the learned potential PET-MAD, 64 runs (162 atoms): 2,010 to 5,324 s each on 4 vCPUs (AMD EPYC, Intel Xeon).", "r²SCAN relaxation, 127 runs (162 atoms): 122 to 1,111 s each on 16 vCPUs (AMD EPYC, Intel Xeon).", "HSE06 single point, 4 runs (162 atoms): 418 to 564 s each on 16 vCPUs (AMD EPYC)."]}